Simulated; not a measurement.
{"formula": "C15H11MnN12", "space_group": "P-1", "property": "Bader charges", "method": {"name": "r²SCAN+rVV10, with Bader's analysis of the density", "program": "our DFT code", "known_error": "In our tests on over 100 crystals, our DFT code's and VASP's mean charges of an element differed by 0.01 e in the median, and by about 0.3 e at most, in perchlorates, where our DFT code's match a calculation with all the electrons."}, "notes": ["Sites are numbered by element in the order of the structure's list, and are given only where an element's atoms differ by 0.05 e or more.", "A Bader charge is not an oxidation state: in a salt it's usually smaller, and in an alloy it also counts how the atoms share the space.", "Our own script averages the atoms' charges, and gives any maximum of the density on a bond between two like atoms of a non-metal or metalloid to those atoms.", "The remaining notes are on the crystal's structure and ground state.", "r²SCAN makes azides too stable beside N₂. So an azide can seem stable though the real one would release energy by giving off N₂.", "Without a U, the gap in r²SCAN+rVV10 of a compound with moments on an open d shell can be several times too narrow.", "r²SCAN+rVV10 can choose the wrong magnetic order, or give one to a crystal that really has none."], "caution": "The crystal's structure or ground state is in some doubt; see the notes after the results.", "values": {"mean_charges_e": {"Mn": 1.7, "C": 0.21, "N": -0.5, "H": 0.1}, "charges_of_unlike_sites_e": {"C1": 0.54, "C2": -0.01, "C3": 0.56, "C4": 0.55, "C5": 0.01, "C6": -0.03, "C7": -0.02, "C8": -0.01, "C9": 0.53, "C10": -0.01, "C11": 0.56, "C12": -0.02, "C13": -0.02, "C14": 0.53, "C15": -0.01, "N1": -0.38, "N2": -0.21, "N3": -1.34, "N4": -0.38, "N5": -0.04, "N6": -0.21, "N7": -1.34, "N8": -0.07, "N9": -0.07, "N10": -0.22, "N11": -0.38, "N12": -1.34, "H1": 0.1, "H2": 0.11, "H3": 0.11, "H4": 0.11, "H5": 0.09, "H6": 0.08, "H7": 0.1, "H8": 0.11, "H9": 0.1, "H10": 0.08, "H11": 0.13}, "mean_basin_volumes_Å3": {"Mn": 8.8, "C": 10.1, "N": 14.5, "H": 6.2}}, "structure": {"cell": {"a": 8.422, "b": 8.689, "c": 11.94, "alpha": 95.63, "beta": 104.37, "gamma": 102.27}, "sites": [["Mn", "2i", 0.1405, 0.2279, 0.2364], ["C", "2i", 0.0038, 0.5091, 0.665], ["C", "2i", 0.1117, 0.4293, 0.6261], ["C", "2i", 0.1471, 0.5728, 0.3037], ["C", "2i", 0.1624, 0.7532, 0.6477], ["C", "2i", 0.2113, 0.7375, 0.3279], ["C", "2i", 0.2495, 0.518, 0.5974], ["C", "2i", 0.2753, 0.6825, 0.6077], ["C", "2i", 0.3537, 0.803, 0.2943], ["C", "2i", 0.3607, 0.5404, 0.2179], ["C", "2i", 0.3518, 0.6522, 0.9131], ["C", "2i", 0.4272, 0.1559, 0.1242], ["C", "2i", 0.4213, 0.5331, 0.8744], ["C", "2i", 0.4292, 0.7048, 0.2375], ["C", "2i", 0.4361, 0.4236, 0.1654], ["C", "2i", 0.4267, 0.8102, 0.9123], ["N", "2i", 0.0126, 0.7879, 0.9203], ["N", "2i", 0.0245, 0.2906, 0.0083], ["N", "2i", 0.0306, 0.6688, 0.6761], ["N", "2i", 0.0388, 0.0031, 0.2392], ["N", "2i", 0.0523, 0.3621, 0.9365], ["N", "2i", 0.1063, 0.0589, 0.8109], ["N", "2i", 0.2231, 0.4782, 0.2513], ["N", "2i", 0.2452, 0.1228, 0.8566], ["N", "2i", 0.237, 0.0899, 0.535], ["N", "2i", 0.2668, 0.1597, 0.4625], ["N", "2i", 0.3054, 0.2357, 0.3904], ["N", "2i", 0.3613, 0.2697, 0.1628], ["H", "2i", 0.0909, 0.3009, 0.6197], ["H", "2i", 0.1519, 0.8135, 0.372], ["H", "2i", 0.177, 0.8811, 0.6562], ["H", "2i", 0.2381, 0.6204, 0.9411], ["H", "2i", 0.3359, 0.4593, 0.5667], ["H", "2i", 0.36, 0.0341, 0.123], ["H", "2i", 0.3825, 0.7546, 0.5867], ["H", "2i", 0.3623, 0.4092, 0.8734], ["H", "2i", 0.372, 0.9054, 0.9378], ["H", "2i", 0.4063, 0.931, 0.3131], ["H", "2i", 0.4591, 0.245, 0.7887]], "relaxed_in": "r²SCAN+rVV10", "starting_structure": "a measured one from the Crystallography Open Database"}, "ground_state": {"method": "r²SCAN+rVV10", "program": "our DFT code", "energy_above_hull_meV_per_atom": 303, "magnetic_order": "ferromagnetic", "kind_of_order_is_decided_in_this_method": false}, "notes_on_the_results": {"notes": ["The remaining notes are on the crystal's structure and ground state.", "Its volume ends 5% smaller than in the measured structure from which it began. The calculation leaves out thermal and zero-point expansion.", "The magnetic order is undecided, since the lowest states are too close to rank with confidence.", "The gap depends on the order: in r²SCAN+rVV10 and on the same k-points, another state, with opposed spins and no net moment, has a gap that is 0.06 eV wider."]}, "run_times": {"this_property": ["Our DFT code, r²SCAN+rVV10 single point with Bader charges (78 atoms, 64 k-points, spin-polarised): 5.5 min on 16 vCPUs (Intel Xeon)."]}}